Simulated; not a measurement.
{"formula": "InSiS3", "space_group": "C2/m", "property": "band gap", "method": {"name": "HSE06, without phonons or spin–orbit coupling, but for the values that name the coupling", "program": "dft", "known_error": "In our tests on 150 semiconductors to which it gave 1 to 4 eV, HSE06 missed the measured gap by 0.3 eV on average, and was up to about 1 eV too narrow in ionic ones."}, "notes": ["HSE06's band edges were sought on its k-mesh, at points where the ground state's bands lie at or near their edges, and where its own levels pointed to a narrower gap. So a place that symmetry doesn't fix is usually taken from those bands, and is only rough.", "Coordinates of k are in the reciprocal axes of the conventional cell."], "values": {"band_gap_eV": 2.29, "gap_type": "indirect", "valence_top_at": "zone-boundary point k = (0, 0, 0.5)", "conduction_bottom_at": "near k = (0.92, 0, 0.28)", "least_direct_gap_eV": 2.57, "least_direct_gap_at": "near k = (0.67, 0, 0.33)", "band_gap_with_spin_orbit_eV": 2.29}, "structure": {"cell": {"a": 11.987, "b": 3.532, "c": 10.344, "beta": 91.49}, "sites": [["In", "4i", 0.0937, 0, 0.082], ["Si", "4i", 0.3942, 0, 0.2956], ["S", "4i", 0.1464, 0, 0.5897], ["S", "4i", 0.3091, 0, 0.1141], ["S", "4i", 0.4303, 0, 0.7359]], "relaxed_in": "r²SCAN+rVV10", "starting_structure": "a calculated one from the Alexandria database"}, "ground_state": {"method": "r²SCAN+rVV10", "program": "dft", "energy_above_hull_meV_per_atom": 61, "band_gap_eV": 1.84, "magnetic_order": "none"}, "notes_on_the_results": {"notes": ["Spin–orbit coupling doesn't change the gap in r²SCAN on this structure, and so is taken not to change HSE06's.", "The remaining notes are on the crystal's structure and ground state.", "The crystal lies 61 meV per atom above another structure of this formula, one built by analogy with a form of InSiTe₃, in space group P-31m."]}, "run_times": {"this_property": ["HSE06 single point with band energies (10 atoms, 60 k-points, bands at 8 k-points): 25 s on 16 vCPUs (AMD EPYC).", "r²SCAN single point, 2 runs (10 atoms): 8 s (60 k-points) and 14 s (192 k-points) on 4 vCPUs (AMD EPYC).", "r²SCAN single point with band energies (10 atoms, 60 k-points, bands at 105 k-points): 8 s on 16 vCPUs (AMD EPYC).", "r²SCAN single point with band energies, 2 runs (10 atoms, 60 k-points): 9 s (bands at 44 k-points) and 11 s (bands at 33 k-points) on 4 vCPUs (AMD EPYC).", "r²SCAN+SOC single point with band energies (10 atoms, 60 k-points, with a search for the band edges over many further k-points): 12 s on 16 vCPUs (AMD EPYC).", "Together these used 15 vCPU-minutes.", "Of these, the runs added for a study of the band edges with spin–orbit coupling (methods run: r²SCAN, r²SCAN+SOC) used 8.1 vCPU-minutes.", "A calculation may also rest on runs that weren't added for it."]}}